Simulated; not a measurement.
{"material": "LaRu₂ on AlGaN₂(000-1)", "family": "contacts to nitride semiconductors", "design": {"semiconductor": "AlGaN2", "face": "(000-1)", "contact": "LaRu2"}, "name": "LaRu₂ on AlGaN₂(000-1)", "semiconductor": "AlGaN2", "semiconductor_face": "(000-1)", "contact": "LaRu2", "contact_structure": "relaxed from COD 1523459", "contact_space_group": "Fd-3m", "spin": "none, so any magnetic order is left out", "terminating_element": null, "segregated_element": null, "method": "Periodic cells of alternating semiconductor and contact, each with two interfaces and its own orientation of the contact, which takes the strain. The learned potential PET-MAD chose each cell's endings and arrangement. Our DFT code then relaxed all but the semiconductor's middle in r²SCAN (PAW, 480 eV). A barrier joins r²SCAN's Fermi level to the bulk's HSE06 band edges through the electrostatic potential in that middle, with spin–orbit coupling in the valence edge. It is the named face's, and the interface energy is the mean of that face's and the opposite one's. The interface energy is against the bulk semiconductor and the strained contact, whose strain energy is the learned potential's, at the chemical potentials given, which are in the middle of any range that is left free, and against the pure element for any added atoms. That with no reservoir has each cell at the potentials that favour it least, of those that the two crystals allow with the difference between the two mixed elements held as given. A relaxation has settled once its forces are under 0.12 eV/Å and the next step promises under 0.03 eV, or once they are under 0.35 eV/Å and two steps have gained under 0.03 eV.", "check_against_measurements": {"summary": "This method failed its comparison with measurements on such contacts. Against published electron barriers of 13 contacts on GaN and AlN, it was 1.16 eV off (root mean square), though studies of n-type and p-type layers differ by more than that among themselves. Within one study, the difference between two contacts was 1.00 eV off, which is worse than the 0.42 eV of predicting none. AlGaN₂, BN, most compounds and interface energies are unchecked. That comparison came before the search was made to favour stoichiometric faces, and a rerun of most of its cases was still worse than predicting none. The calculated gaps of GaN and AlN are 3.15 and 5.61 eV, against a measured 3.43 (Liu et al., MRS Proceedings) and 6.02 (Physical Review B 82, 075208, 2010). So these values are this method's, and aren't known to be a real contact's.", "properties": {}}, "notes": ["across this face the ordered alloy is a stack of pure planes, and each face is tried with only three of its four endings, so which parent compound's layer the contact meets, and a surplus of up to a plane, needn't be a preference", "on this polar face the barrier is rough, as the potential's slope in the semiconductor's middle is followed in a straight line to the face", "every interface is clean and at 0 K; the search lets the outer 3 to 4 Å of each crystal mix, which for a reactive metal can take up most or all of the contact, as that may be only 11 Å thick", "the search is short and can miss the lowest arrangement, and the barriers have no image lowering or band bending", "the k-mesh is shifted to leave out the zone's centre, so states at a band's very edge aren't sampled; a negative barrier means that the Fermi level lies in the band, and its size is rough", "VASP supplied the band edges' small steps from the k-mesh to the true extrema, and the spin–orbit shift", "the two mixed elements' chemical potentials differ as the energies of formation of AlN and GaN do, or as nearly as the contact allows", "in choosing the cells, any more or less N than a stoichiometric face has was priced at whichever end of the semiconductor's range of chemical potentials favours it least", "AlGaN₂ is an ordered crystal, which stands for the alloy with equal parts", "the search could add or remove outer atoms, so the element that meets the contact needn't be the one that usually ends this face"], "caution": "Some of these results are doubtful; see the notes after them.", "electron_barrier_eV": 3.0, "hole_barrier_eV": 1.18, "hse06_band_gap_eV": 4.18, "interface_energy_J_per_m2": 0.17, "interface_energy_with_no_reservoir_J_per_m2": 0.74, "values_are": "means over the cells", "cells_without_a_result": 0, "barrier_standard_error_eV": 0.27, "barrier_standard_error_is": "from the 0.27 eV by which such a contact's cells usually scatter", "chemical_potentials_against_the_elements_eV": {"Al": -2.6, "Ga": -0.65, "N": -0.65, "La": -0.15, "Ru": -0.08}, "cells": [{"contact_face": "(111)", "contact_strains_percent": [0.4, 0.4], "area_angstrom2": 25.7, "formula": "Al12Ga12La10N26Ru13", "electron_barrier_eV": 3.0, "hole_barrier_eV": 1.18, "interface_energy_J_per_m2": 0.17, "rough_electron_barrier_at_the_opposite_face_eV": 0.2, "k_mesh": [6, 6, 1], "largest_force_eV_per_angstrom": 0.109, "relaxation_settled": true, "thickest_mixed_layer_angstrom": 2.0, "contact_atoms": 23, "contact_atoms_over_3.6_angstrom_from_the_semiconductors": 18, "structure_from_the_learned_potential": {"lattice_angstrom": [[4.718, 2.724, 0.0], [-4.718, 2.724, 0.0], [-2.104, 1.171, 41.444]], "species": ["Ru", "Ru", "Ru", "La", "Ru", "La", "N", "N", "La", "Ga", "N", "N", "N", "Ga", "Ga", "Al", "Al", "Al", "N", "N", "N", "Ga", "Ga", "Ga", "N", "N", "N", "Al", "Al", "Al", "N", "N", "N", "Ga", "Ga", "Ga", "N", "N", "N", "Al", "Al", "Al", "N", "N", "N", "Ga", "Ga", "Ga", "N", "N", "N", "Al", "Al", "Al", "N", "N", "N", "La", "La", "Ru", "La", "Ru", "Ru", "Ru", "La", "Ru", "La", "Ru", "Ru", "Ru", "La", "Ru", "La"], "cartesian_positions_angstrom": [[1.14, 2.148, -15.643], [-3.57, 2.034, -15.572], [-1.063, 3.45, -15.517], [-1.145, 0.632, -13.891], [2.055, 0.594, -13.644], [0.487, 3.303, -12.268], [-2.078, 2.168, -12.189], [-0.02, 3.602, -10.055], [-2.367, 3.035, -10.146], [0.049, 3.623, -8.117], [1.575, 2.787, -7.264], [-1.53, 2.72, -7.324], [-0.039, 5.401, -7.289], [-1.544, 0.827, -8.266], [1.55, 0.929, -7.271], [-1.504, 2.684, -5.407], [-0.064, -0.045, -5.379], [1.577, 2.8, -5.368], [-3.144, 3.626, -4.937], [-1.567, 0.91, -4.795], [-0.003, 3.626, -4.793], [-3.145, 3.632, -2.846], [-1.573, 0.908, -2.846], [0.0, 3.632, -2.846], [-1.573, 2.724, -2.178], [0.0, 0.0, -2.178], [1.573, 2.724, -2.178], [-1.573, 2.724, -0.286], [0.0, 0.0, -0.286], [1.573, 2.724, -0.286], [-3.145, 3.632, 0.286], [-1.573, 0.908, 0.286], [0.0, 3.632, 0.286], [-3.145, 3.632, 2.252], [-1.573, 0.908, 2.252], [0.0, 3.632, 2.252], [-1.573, 2.724, 2.919], [0.0, 0.0, 2.919], [1.573, 2.724, 2.919], [-1.572, 2.726, 4.818], [0.001, -0.0, 4.818], [1.575, 2.724, 4.818], [-3.147, 3.632, 5.386], [-1.571, 0.91, 5.386], [0.001, 3.63, 5.386], [-1.566, 0.912, 7.351], [1.567, 0.912, 7.352], [0.0, 3.626, 7.352], [1.583, 2.73, 8.006], [-1.582, 2.73, 8.007], [-0.001, 5.438, 8.007], [1.634, 2.758, 9.899], [-1.628, 2.759, 9.9], [-0.001, 5.384, 9.902], [0.005, 3.582, 10.519], [1.528, 0.932, 10.516], [-1.53, 0.938, 10.525], [0.01, 1.824, 12.273], [1.573, 4.521, 14.446], [-0.004, 1.79, 14.733], [-1.572, 4.518, 15.432], [-3.927, 3.231, 16.999], [0.806, 3.176, 16.99], [-1.496, 1.825, 17.02], [3.216, 1.859, 18.732], [-3.076, 1.862, 19.086], [0.083, 1.874, 19.78], [-2.389, 3.164, 21.419], [2.336, 3.315, 21.422], [-0.013, 4.606, 21.431], [-0.032, 1.898, 23.126], [-1.632, 4.615, 23.481], [-3.229, 1.91, 24.214]]}, "structure_relaxed_in_r2scan": {"lattice_angstrom": [[4.718, 2.724, 0.0], [-4.718, 2.724, 0.0], [-1.979, 0.943, 41.499]], "species": ["Ru", "Ru", "Ru", "La", "Ru", "La", "N", "N", "La", "Ga", "N", "N", "N", "Ga", "Ga", "Al", "Al", "Al", "N", "N", "N", "Ga", "Ga", "Ga", "N", "N", "N", "Al", "Al", "Al", "N", "N", "N", "Ga", "Ga", "Ga", "N", "N", "N", "Al", "Al", "Al", "N", "N", "N", "Ga", "Ga", "Ga", "N", "N", "N", "Al", "Al", "Al", "N", "N", "N", "La", "La", "Ru", "La", "Ru", "Ru", "Ru", "La", "Ru", "La", "Ru", "Ru", "Ru", "La", "Ru", "La"], "cartesian_positions_angstrom": [[1.153, 2.227, -15.54], [-3.527, 2.052, -15.636], [-1.05, 3.47, -15.612], [-1.039, 0.559, -13.943], [2.113, 0.557, -13.687], [0.573, 3.257, -12.29], [-1.999, 2.147, -12.233], [-0.005, 3.557, -10.074], [-2.322, 3.042, -10.22], [0.05, 3.618, -8.152], [1.564, 2.783, -7.259], [-1.532, 2.73, -7.316], [-0.034, 5.398, -7.292], [-1.557, 0.847, -8.244], [1.55, 0.931, -7.349], [-1.517, 2.693, -5.412], [-0.058, -0.04, -5.39], [1.572, 2.791, -5.373], [-3.147, 3.629, -4.895], [-1.569, 0.912, -4.796], [-0.005, 3.629, -4.788], [-3.145, 3.632, -2.846], [-1.573, 0.908, -2.846], [0.0, 3.632, -2.846], [-1.573, 2.724, -2.178], [0.0, 0.0, -2.178], [1.573, 2.724, -2.178], [-1.573, 2.724, -0.286], [0.0, 0.0, -0.286], [1.573, 2.724, -0.286], [-3.145, 3.632, 0.286], [-1.573, 0.908, 0.286], [0.0, 3.632, 0.286], [-3.145, 3.632, 2.252], [-1.573, 0.908, 2.252], [0.0, 3.632, 2.252], [-1.573, 2.724, 2.919], [0.0, 0.0, 2.919], [1.573, 2.724, 2.919], [-1.572, 2.725, 4.824], [0.001, -0.0, 4.824], [1.574, 2.724, 4.824], [-3.146, 3.633, 5.378], [-1.57, 0.909, 5.378], [0.001, 3.631, 5.378], [-1.565, 0.912, 7.354], [1.568, 0.912, 7.355], [0.002, 3.626, 7.355], [1.584, 2.729, 7.996], [-1.579, 2.73, 7.997], [0.001, 5.438, 7.996], [1.631, 2.756, 9.901], [-1.625, 2.758, 9.903], [0.0, 5.384, 9.902], [0.007, 3.582, 10.503], [1.529, 0.931, 10.502], [-1.529, 0.938, 10.504], [0.008, 1.816, 12.29], [1.585, 4.54, 14.404], [0.017, 1.82, 14.647], [-1.559, 4.544, 15.47], [-3.94, 3.236, 16.964], [0.777, 3.177, 16.95], [-1.516, 1.846, 16.955], [3.166, 1.881, 18.731], [-3.104, 1.885, 19.059], [0.008, 1.904, 19.769], [-2.464, 3.182, 21.428], [2.343, 3.247, 21.428], [0.036, 4.644, 21.43], [-0.078, 1.938, 23.126], [-1.653, 4.653, 23.504], [-3.208, 1.873, 24.212]]}}], "notes_on_the_results": {"notes": ["in its cell the two crystals have mixed, so the interface isn't abrupt: the barrier there is that of the mixed layer found, and not of the contact's own crystal and face, and the interface energy includes the heat of that reaction, as far as this thin cell and short search let it go", "the search could add or remove atoms at the chemical potentials given, as if from a reservoir, and the interface energy includes what that gained; had the two crystals been their only source, with pure elements left over or the alloy's proportions shifted, the same cells would give 0.74 J/m², or less if those elements reacted in turn", "the learned potential has this contact's own cell up to 5% from r²SCAN's, so its choice of cells, and the strain energy that the interface energy rests on, are less sure"]}, "run_times": ["structure search with the learned potential PET-MAD (73 atoms): 503 s on 16 vCPUs (AMD EPYC).", "r²SCAN relaxation in our DFT code (73 atoms): 317 s on 16 vCPUs (Intel Xeon).", "r²SCAN single point in our DFT code (73 atoms): 194 s on 16 vCPUs (AMD EPYC)."]}